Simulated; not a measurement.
{"formula": "Cr2AlSi3", "space_group": "P4mm", "property": "relaxed structure and formation energy", "method": {"name": "r²SCAN", "program": "dft", "known_error": "On magnetic metals in our tests, it missed measured formation enthalpies by 0.08 eV per atom and volumes by 2% on average. Its competing phases and elements may have used any of our builds. Put on one zero, their energies agreed within 0.13 meV per atom in nine of ten, but about one magnetic run in fifty ended in another state."}, "notes": ["A learned potential took the relaxation's first steps, and DFT finished it. No distortion of lower symmetry was looked for, except any that an order of spins or orbitals brings, so the crystal may be unstable against one.", "The hull is built from a list of measured and predicted phases of these elements, in the same method. Most of those were relaxed by a learned potential and then loosely by DFT, which in a few left the potential's cell as it was.", "In our tests the cohesive energies of 22 transition metals missed by 0.4 eV per atom on average, and a compound carries its elements' errors in proportion.", "The states at the Fermi level are averaged over about 0.1 eV.", "A label such as Cr1 counts that element's sites, in the structure's order.", "The formation energy is relative to antiferromagnetic bcc Cr, fcc Al and diamond Si.", "Our list of phases has no other structure of this formula, so none was compared.", "r²SCAN puts the magnetic metals Cr, Fe and Co too low in energy beside many of their compounds, so one that has been made can seem unstable, most of all where that element is among its competing phases. In our tests, the formation energies of CoSb, Co₂P, Zr₂Co, HfCo₂, FeGe, FeSi and Cr₃Si lay about 0.1 to 0.2 eV per atom above measured ones, but those of Pt's alloys with Cr or Fe (CrPt₃, FePt, FePt₃ and Fe₃Pt) lay about as far below.", "r²SCAN can give a metal moments that are too large, or that the real one lacks, and can choose the wrong order."], "caution": "Some of these results are doubtful; see the notes after them.", "values": {"formation_energy_eV_per_atom": -0.21, "energy_above_hull_meV_per_atom": 43, "cohesive_energy_eV_per_atom": 4.31, "band_gap_eV": 0.0, "states_at_fermi_level_per_eV_per_atom": 0.28, "unenhanced_sommerfeld_coefficient_mJ_per_K2_per_mol_of_atoms": 0.65, "density_g_per_cm3": 4.92, "volume_Å3_per_atom": 12.12, "magnetic_order": "ferromagnetic", "kind_of_order_is_decided_in_this_method": false, "net_moment_μB_per_formula_unit": 0.99, "dimensions_of_bonding": 3, "is_polar": true, "nearest_neighbours_Å": {"Cr–Si": 2.45, "Si–Si": 2.47, "Al–Si": 2.53}, "neighbours": {"Cr1": "9 Si (4 at 2.48, 4 at 2.50 and 1 at 2.56 Å), 1 Al at 2.68 Å and 4 Cr at 3.06 Å", "Cr2": "6 Si (4 at 2.45, 1 at 2.49 and 1 at 2.81 Å), 4 Al at 2.57 Å and 4 Cr at 3.06 Å", "Al": "5 Si (1 at 2.53 and 4 at 2.59 Å), 5 Cr (4 at 2.57 and 1 at 2.68 Å) and 4 Al at 3.06 Å", "Si1": "5 Cr (4 at 2.45 and 1 at 2.56 Å), 1 Al at 2.53 Å and 4 Si at 2.54 Å", "Si2": "5 Si (1 at 2.47 and 4 at 2.54 Å) and 5 Cr (4 at 2.48 and 1 at 2.49 Å)", "Si3": "1 Si at 2.47 Å, 5 Cr (4 at 2.50 and 1 at 2.81 Å) and 4 Al at 2.59 Å"}, "lowest_mixture_of_other_formulas": [{"formula": "CrSi2", "space_group": "I4/mmm", "share_of_atoms": 0.75, "formation_energy_eV_per_atom": -0.267, "structure_is_from": "the Materials Project"}, {"formula": "CrAl3", "space_group": "I4/mmm", "share_of_atoms": 0.167, "formation_energy_eV_per_atom": -0.201, "structure_is_from": "the Materials Project"}, {"formula": "CrAl", "space_group": "Pm-3m", "share_of_atoms": 0.083, "formation_energy_eV_per_atom": -0.232, "structure_is_by_analogy": true}], "energy_above_that_mixture_meV_per_atom": 43}, "structure": {"cell": {"a": 3.059, "c": 7.769}, "sites": [["Cr", "1a", 0, 0, 0], ["Cr", "1b", 0.5, 0.5, 0.4775], ["Al", "1a", 0, 0, 0.6554], ["Si", "1a", 0, 0, 0.3295], ["Si", "1b", 0.5, 0.5, 0.1573], ["Si", "1b", 0.5, 0.5, 0.8388]], "relaxed_in": "r²SCAN", "before_relaxation": {"source": "a guess, made by putting other elements into another crystal's structure, and relaxing or resizing it with learned potentials", "space_group": "P4mm", "cell": {"a": 3.071, "c": 7.702}, "sites": [["Cr", "1a", 0, 0, 0], ["Cr", "1b", 0.5, 0.5, 0.481], ["Al", "1a", 0, 0, 0.6574], ["Si", "1a", 0, 0, 0.3319], ["Si", "1b", 0.5, 0.5, 0.1585], ["Si", "1b", 0.5, 0.5, 0.8397]]}}, "notes_on_the_results": {"notes": ["The CrSi₂ in the mixture lies 21 meV per atom below a measured form, which is in space group P6_422 (COD 1532201).", "The relaxed crystal is itself among the listed phases, one built by analogy with a form of W₂AlSi₃.", "The magnetic order is undecided, since the lowest states are too close to rank with confidence.", "Its electrons could fill whole bands, but these overlap the next by at least 1.98 eV."]}, "run_times": {"relaxation_and_ground_state": ["The learned potential PET-OMat, first guess at the structure, which DFT may not use (6 atoms): 7 s on 4 vCPUs (AMD EPYC).", "r²SCAN single point, 14 runs: from 7 s (6 atoms, 128 k-points, spin-polarised) to 24 s (12 atoms, 294 k-points, spin-polarised, light settings) on 4 vCPUs, summing to 3.4 min.", "r²SCAN single point, 8 runs (spin-polarised): from 10 s (12 atoms, 300 k-points, light settings) to 55 s (24 atoms, 288 k-points) on 16 vCPUs (AMD EPYC), summing to 3.1 min.", "r²SCAN relaxation (6 atoms, 486 k-points, spin-polarised, 6 steps): 23 s on 4 vCPUs (AMD EPYC).", "r²SCAN relaxation, 3 runs (spin-polarised): from 15 s (12 atoms, 576 k-points, 5 steps) to 70 s (24 atoms, 144 k-points, 5 steps) on 16 vCPUs (AMD EPYC), summing to 2.4 min.", "r²SCAN single point (6 atoms, 588 k-points, spin-polarised, light settings): 82 s on 4 vCPUs (AMD EPYC).", "r²SCAN relaxation (12 atoms, 270 k-points, spin-polarised, 6 steps): 2.3 min on 16 vCPUs (AMD EPYC).", "r²SCAN single point with band energies (6 atoms, 1,152 k-points, bands at 270 k-points, spin-polarised): 11 s on 16 vCPUs (AMD EPYC).", "r²SCAN single point with band energies, 2 runs (6 atoms, 1,152 k-points, spin-polarised): 18 s (bands at 10 k-points) and 18 s (bands at 7 k-points) on 4 vCPUs (AMD EPYC).", "Together these used 2.5 vCPU-hours."]}}